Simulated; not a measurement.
{"formula": "Ge", "space_group": "Fd-3m", "property": "point defect", "of": {"defect": "Sb on Ge's site", "site": ["Ge", "32e", 0.2169, 0.2169, 0.2169]}, "method": {"name": "r²SCAN supercell at one k-point, searched from several starting structures in PBEsol, corrected for its size, and set against HSE06's band edges", "program": "VASP 6.6.1, with our DFT code for the band edges and the permittivity, and pydefect 0.10.1 for the correction", "known_error": "Twenty donors' levels were 0.15 eV from measured ones on average, but the seven deeper than 0.1 eV were 0.4 off and the worst 1.4; formation energies were 0.5 eV off for Schottky and Frenkel pairs, nearly all in halides, and a like calculation of neutral oxygen vacancies was 0.8 eV off."}, "caution": "Some of these results are doubtful; see the notes after them.", "structure": {"origin_choice": 2, "cell": {"a": 15.249}, "sites": [["Ge", "8a", 0.125, 0.125, 0.125], ["Ge", "32e", 0.2169, 0.2169, 0.2169], ["Ge", "96g", 0.0674, 0.0674, 0.3704]], "relaxed_in": "r²SCAN", "starting_structure": "a calculated one from the Materials Project"}, "values": {"host_band_gap_eV": 1.42, "stable_charges": [1, 0], "further_charges_may_be_stable": true, "transition_levels": [{"charges": "+1/0", "above_valence_band_eV": 1.4, "below_conduction_band_eV": 0.02, "kind": "shallow donor"}], "formation_energy_with_fermi_level_at_valence_band_top_eV": {"+1": -0.64, "0": 0.76, "-1": 2.92}, "formation_energy_with_fermi_level_in_mid_gap_eV": 0.07, "growth_for_these_energies": {"favours_the_defect": "most", "chemical_potentials_from_elements_at_0_K_eV": {"Sb": 0.0, "Ge": 0.0}, "in_equilibrium_with": ["the phases into which the crystal would decompose, in its place", "elemental Sb"]}}, "measured": ["Measured on Ge (diamond, Fd-3m): defect level below the conduction band 0.0096 eV (for Sb, donor).", "Measured on Ge (phase not stated): defect level below the conduction band 9.6 meV (for Sb, 9 K, donor, optical absorption).", "Measured on Ge (diamond, Fd-3m): defect level below the conduction band 0.01 eV (for Sb, donor).", "Measured on Ge (diamond, Fd-3m): defect level below the conduction band 0.01 eV (for Sb, shallow donor)."], "ground_state": {"method": "r²SCAN", "program": "our DFT code", "energy_above_hull_meV_per_atom": 45, "magnetic_order": "none"}, "notes_on_the_results": {"notes": ["Charges from +1 to −1 were calculated, in a supercell of 68 atoms whose images lie 10.8 Å apart. There, at one mean-value k-point, away from Γ, VASP relaxed eleven defect structures with PBEsol, and then, with r²SCAN, the best at each charge that the defect held. A relaxation stops, often at its first step in the second functional, once it is predicted to gain under 4 meV more in the first or 8 meV in the second, and that gain is counted. One that runs out of steps may have up to 50 meV left. The size correction (after Kumagai and Oba) uses a static permittivity of 11.6. Of three sites it is on the one that is lowest at a charge of +1, by 0.02 and 0.03 eV in PBEsol. Its other charges were started only there, and on another site its levels may differ.", "Aligned by the mean electrostatic potential, HSE06's valence-band top lies 0.13 eV below r²SCAN's, and its conduction-band bottom 0.21 eV above r²SCAN's, whose gap is 1.07 eV with the supercell's settings. Unless it is said below, a deep level stays put while those edges move, so its depth changes by that edge's shift.", "The level (+1/0) is shallow: no deeper state of its electron was found by a search that began in PBEsol, and a hydrogen-like model with a calculated band mass of 0.2 free-electron masses binds it by roughly 0.02 eV. No negative state was found to be stable in the gap (though the crossing (+1/−1) lies only 0.36 eV inside the conduction band).", "At a charge of +1, it has 4 Ge at 2.59 to 2.62 Å, where Ge had 4 Ge at 2.43 to 2.45 Å.", "At a charge of −1 it or the atoms near it can rearrange, but the best such structure that was found misses being stable by 0.74 eV where it comes nearest: it has 3 Ge at 2.61 Å, where Ge had 4 Ge at 2.43 to 2.45 Å, and lies 0.3 Å off the site, and one Ge atom has moved 1.5 Å away from the defect's site.", "These energies put the crystal 45 meV per atom above its competing phases of other formulas, so it is taken as level with them, which narrows the chemical potentials' range or fixes them.", "At a charge of −1 each of the search's usual starting structures that settled in PBEsol left the extra electrons in its conduction band, which lies too low, or just below it, in an orbital that reaches far from the defect. In the perfect supercell, the best of nine other k-points puts the lowest empty level 0.46 eV higher than the usual one does. So four distorted starting structures were relaxed again at that k-point, whose total energies can't be set against the usual one's. The lowest structure that kept those electrons localised was relaxed in r²SCAN at the usual k-point, and kept them there too. Their orbital's largest share, 25%, is on one Ge.", "With the Fermi level less than 0.64 eV above the valence-band top its energy is below zero, so it would form until it had pushed the Fermi level back.", "A DX centre isn't ruled out, since the search tried only a few distorted starting structures at a charge of −1. Only the nearest neighbours are listed, so longer bonds may be left out.", "The remaining notes are on the crystal's structure and ground state.", "Another structure of this formula, a measured one (COD 9011999) in space group Fd-3m too but with its atoms arranged differently, lies 44 meV per atom below the crystal.", "At its size, the gap in r²SCAN is typically 20 to 40% too narrow, by our tests, and can be under half the real one."]}, "run_times": {"this_property": ["Our DFT code, r²SCAN single point (34 atoms, 16 k-points): 17 s on 4 vCPUs (AMD EPYC).", "Our DFT code, HSE06 single point with band energies (34 atoms, 16 k-points, bands at 1 k-point): 1.9 min on 32 vCPUs (AMD EPYC).", "Our DFT code, r²SCAN single point with band energies (34 atoms, 3×3×3 k-mesh, bands at 4 k-points): 10 s on 16 vCPUs (AMD EPYC).", "Our DFT code, r²SCAN DFPT Γ-point phonons, permittivity and Born charges with their ground state (34 atoms, 3×3×3 k-mesh, 4×4×4 k-mesh for the density and further k-points of its own for the field's response): 4.8 min on 16 vCPUs (AMD EPYC).", "pydefect, finite-size charge corrections, 11 runs: 2 to 4 s each on 4 vCPUs, summing to 33 s.", "Its runs, timed or not, include those on the perfect crystal, and any on an element, but not those behind its hull of competing phases."]}}